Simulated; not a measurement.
{"formula": "BaAu2InS4", "space_group": "I222", "property": "Mössbauer parameters", "of": {"nucleus": "197Au"}, "method": {"name": "r²SCAN+rVV10", "program": "dft", "known_error": "Those of linear gold(I) were 11 to 38% too small, and those of square-planar gold(III) up to 1.9 mm/s off, most of all where the measured one is near zero."}, "notes": ["Spin–orbit coupling is left out, which can move the gradients at and beside Au and In. In our tests it moved some heavy elements' by next to nothing, and Bi's in Bi₂Se₃ by over half."], "values": {"sites": {"Au": {"isomer_shift_mm_per_s": null, "quadrupole_splitting_mm_per_s": -3.04, "Vzz_1e21_V_per_m2": -28.6, "asymmetry": 0.16, "Vzz_axis": "towards a neighbouring S"}}}, "structure": {"cell": {"a": 6.758, "b": 7.081, "c": 8.055}, "sites": [["Ba", "2a", 0, 0, 0], ["Au", "4j", 0, 0.5, 0.1771], ["In", "2c", 0, 0, 0.5], ["S", "8k", 0.2158, 0.1967, 0.322]], "relaxed_in": "r²SCAN+rVV10", "starting_structure": "a calculated one from the Alexandria database"}, "ground_state": {"method": "r²SCAN+rVV10", "program": "dft", "energy_above_hull_meV_per_atom": 57, "magnetic_order": "none"}, "notes_on_the_results": {"notes": ["The parameters are for atoms at rest. Velocities are for the γ ray of 77.3 keV. The splitting has the sign of eQVzz, for the ground level's tabulated quadrupole moment Q of +547 mb (Stone, IAEA, INDC(NDS)-0833, 2021).", "At Au the isomer shift comes out as +0.25 mm/s.", "By Löwdin's projections in the DFT code, Au's d orbitals hold 9.61 electrons, and dxy + dx²−y² − (dxz + dyz)/2 − dz² is +0.26, with z along the axis of Vzz. These counts move charge from anions to cations, so they compare only between sites with like neighbours, and to about 0.03 electron. A positive imbalance makes Vzz more positive, but uneven p orbitals, which aren't counted, often outweigh it.", "The isomer shift is against a source in Pt, from the density at the nucleus by a straight line that is fitted to the measured shifts of 12 sites. It misses those by nearly a fifth of their range, so the shift isn't given as a value."]}, "run_times": {"this_property": ["r²SCAN+rVV10 single point with electric field gradients (8 atoms, 13×13×13 k-mesh): 1.7 min on 4 vCPUs (Intel Xeon).", "r²SCAN+rVV10 single point with electric field gradients on a coarser k-mesh as a check (8 atoms, 10×10×10 k-mesh): 42 s on 4 vCPUs (Intel Xeon).", "r²SCAN+rVV10 single point (8 atoms, 500 k-points): 13 s on 16 vCPUs (AMD EPYC).", "Together these used 13 vCPU-minutes."]}}